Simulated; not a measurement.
{"formula": "NaBa3TaO6", "space_group": "R-3c", "property": "band gap under pressure", "method": {"name": "r²SCAN, from cells of slightly less and more volume with the shape and atoms relaxed, at 0 K", "program": "dft", "known_error": "In our tests of r²SCAN on nine mostly stiff crystals without moments, the gap's dE/d ln V was on average 1.0 eV from the measured one and its dE/dP 7 meV per GPa, though a soft crystal's error per GPa can be many times that."}, "notes": ["The slopes leave out spin–orbit coupling, which can change them.", "The remaining notes are on the crystal's structure and ground state.", "In a wide-gap oxide of Ti, V, Nb, Ta, Mo or W, the gap in r²SCAN is typically 0 to 15% below the measured edge of absorption, by our tests."], "values": {"gap_slope_with_pressure_meV_per_GPa": 18.7, "gap_slope_with_log_volume_eV": -1.74, "least_direct_gap_slope_with_log_volume_eV": -1.74, "hydrostatic_bulk_modulus_GPa": 92.8}, "structure": {"cell": {"a": 10.296, "c": 11.936}, "sites": [["Na", "6a", 0, 0, 0.25], ["Ba", "18e", 0.3513, 0, 0.25], ["Ta", "6b", 0, 0, 0], ["O", "36f", 0.0202, 0.1683, 0.4021]], "relaxed_in": "r²SCAN", "starting_structure": "a calculated one from the Materials Project"}, "ground_state": {"method": "r²SCAN", "program": "dft", "energy_above_hull_meV_per_atom": 0, "band_gap_eV": 3.9, "band_gap_with_spin_orbit_eV": 3.9, "magnetic_order": "none"}, "notes_on_the_results": {"notes": ["With 2% less and more volume (steps of 0.02 in ln V), and the shape and atoms relaxed, the pressure changes by +1.94 and −1.77 GPa, which is a bulk modulus of 92.8 GPa. Each 1% of volume changes a by 0.30% and c by 0.39%.", "The r²SCAN gap changes by +34 meV when squeezed and by −35 meV when stretched, so dE/d ln V is −1.74 eV and dE/dP is 18.7 meV per GPa.", "The gap stays direct, so the least direct gap has nearly the same slope."]}, "run_times": {"this_property": ["r²SCAN relaxation in a fixed cell, 5 runs (22 atoms, 112 k-points): from 10 s (1 step) to 23 s (4 steps) on 16 vCPUs (AMD EPYC), summing to 77 s.", "r²SCAN single point with band energies, 3 runs (22 atoms, 32 k-points, bands at 24 k-points): 7 to 12 s each on 16 vCPUs (AMD EPYC), summing to 31 s.", "Together these used 29 vCPU-minutes."]}}